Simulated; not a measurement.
{"title": "Diffusion of Sc through RuAl, by Al vacancies", "series": ["Guests in RuAl, on the Al site", "Sc in intermetallic compounds, on a host atom's site"], "method": "Plane-wave PAW DFT in our DFT code, in a neutral periodic cell of the ideal crystal, of fixed size, at 0 K, with no zero-point energy or spin–orbit coupling. The learned potentials PET-MAD-S 1.6 and PET-OMat-S 1.0 proposed starting structures, and give none of the values. r²SCAN relaxed them with quicker settings: a 2×2×2 k-mesh, a smearing of 0.2 eV, coarser grids, larger cores for a host's late metals, and plane waves that fade out around 390 eV. r²SCAN's energies are single points at those structures, on a 5×5×5 mesh (interpolated from a coarser one) with that cutoff at 450 eV and a search for lower electronic and magnetic states, and are extrapolated from a smearing of 0.1 eV to none. PBEsol, RPBE and optB86b-vdW gave single points on the coarse mesh, with spin only where r²SCAN has moments and with those structures stretched to each one's own lattice, and take r²SCAN's correction for the mesh.", "search": "As the barrier was high, each potential led a search of its own. In the one that is kept, the potential found 11 forms and tried 56 paths between them. Over both, r²SCAN made 31 relaxations, screened the saddles that could matter by single points, and made 7 climbing-image elastic bands, from bent starts. No saddle's vibrations were calculated. The search allows one vacancy, within 5.4 Å of the guest, and at most one host atom on a wrong site, so it leaves out clusters of vacancies. This is diffusion through the perfect lattice, while in a real film grain boundaries are often much faster.", "definitions": "The migration barrier is the highest saddle of the lowest path found on which the guest can travel without end, over the defect's lowest form. The pair has to travel as a whole, so the vacancy must also get round the guest, or leave it and come back. A binding energy is positive where the two attract. The activation energies are the highest saddle over the lone guest on its site, with and without the cost of making the vacancy, and hold at low temperature while few guests are paired. But where a vacancy costs less than the binding energy, most guests on these sites are paired in equilibrium, so the one with equilibrium vacancies counts from the pair, and equals the migration barrier. Clusters aren't allowed for. A guest that prefers another sort of site has to pay that difference too. A removed host atom goes to a reservoir at either of two limits. Each is where the host meets that pure element (hexagonal close-packed Ru; face-centred cubic Al) or, if that comes first, where the other element's vacancies cost nothing. Each method has its own limits, which are named as in r²SCAN. These are outer bounds, which ignore antisites, the host's other compounds and any that the guest would form. A relaxation volume is by how much the defect would swell a free crystal, and directions are on the conventional cell's three axes.", "known_errors": "Against measurements, the main method's activation energies with equilibrium vacancies, taken at a pure element's chemical potential or midway between the two and not at these records' narrower limits, were 51% off on average (2.25 eV, and at worst 101% too high, for Mo in MoSi₂) for 10 cases in TiC, ZrC, NbC, NiAl, MoSi₂, TiSi₂, CoSi₂ and TiN, and 9 were too high. That misses our mark for the values. The other functionals erred alike. The cell's size and the search's limits explain a part. The rest, which wasn't tested, is probably that real samples are off stoichiometry, and diffuse by clusters of defects or along boundaries. So diffusion in a real film may be many decades faster. The barrier wasn't checked apart from the other terms. In tests, a final mesh 1.6 times as dense moved 9 barriers by 0.01 eV on average (0.4% of their size, and 0.03 eV at most), and 21 vacancies' formation energies by 0.03 eV on average (1.4% of their size, and 0.13 eV at most). Cells of twice the size moved 14 barriers by 0.09 eV on average (3.0% of their size, and 0.39 eV at most), and 12 vacancies' formation energies by 0.07 eV on average (2.3% of their size, and 0.29 eV at most). VASP in our DFT code's place moved 7 barriers by 0.01 eV on average (0.3% of their size, and 0.02 eV at most), and 4 vacancies' formation energies by 0.01 eV on average (0.3% of their size, and 0.02 eV at most). The search can miss a lower path or form. Of 53 routes that a test searched again, twice as hard and with other potentials, 4 ended with a saddle or a resting form over 0.1 eV lower, and 2 with one that much higher, by up to 23% of the barrier. Binding energies are less sure in proportion. The denser mesh moved 7 of them by 0.03 eV on average (9% of their size, and 0.06 eV at most), and the larger cells moved 10 by 0.04 eV (10%, and 0.14 eV at most).", "doubts": ["Some of these results are doubtful; see the notes after them."], "host": {"name": "RuAl", "structure": "CsCl type", "space_group": "Pm-3m (221)", "r²SCAN lattice constants, Å": [2.983, 2.983, 2.983], "r²SCAN bulk modulus, GPa": 220, "supercell": "108 sites, at least 12.66 Å from their images", "formation energy, eV per atom": {"r²SCAN": -0.71, "PBEsol": -0.63, "RPBE": -0.63, "optB86b-vdW": -0.63}, "r²SCAN mean Bader charges, e": {"Ru": -2.12, "Al": 2.12}, "r²SCAN chemical potentials, in eV from the pure elements'": {"Ru-rich": {"Ru": 0.0, "Al": -1.42}, "Al-rich": {"Ru": -1.42, "Al": 0.0}}}, "values": {"migration barrier, eV": {"r²SCAN": 3.52, "PBEsol": 3.37, "RPBE": 3.06, "optB86b-vdW": 3.13}, "vacancy's formation energy, eV": {"against pure Al": {"r²SCAN": 3.77, "PBEsol": 3.79, "RPBE": 3.54, "optB86b-vdW": 3.7}, "Ru-rich": {"r²SCAN": 2.35, "PBEsol": 2.54, "RPBE": 2.27, "optB86b-vdW": 2.45}, "Al-rich": {"r²SCAN": 3.77, "PBEsol": 3.79, "RPBE": 3.54, "optB86b-vdW": 3.7}}, "activation energy with equilibrium vacancies, eV": {"Ru-rich": {"r²SCAN": 5.68, "PBEsol": 5.74, "RPBE": 5.16, "optB86b-vdW": 5.43}, "Al-rich": {"r²SCAN": 7.1, "PBEsol": 7.0, "RPBE": 6.43, "optB86b-vdW": 6.69}}, "the lone vacancy": "It rebuilds itself, which gains 0.94 eV in r²SCAN with the quicker settings. Empty or shared site: Ru. An atom of Ru stands on a site of Al.", "binding energy of the lowest pair, eV": {"r²SCAN": 0.19, "PBEsol": 0.17, "RPBE": 0.17, "optB86b-vdW": 0.14}, "activation energy at a fixed concentration of vacancies, eV": {"r²SCAN": 3.33, "PBEsol": 3.2, "RPBE": 2.89, "optB86b-vdW": 2.99}, "the path's highest hop that moves the guest": {"in which": "the guest moves 2.85 Å", "its top over the lowest pair, eV": {"r²SCAN": 3.14, "PBEsol": 3.0, "RPBE": 2.74, "optB86b-vdW": 2.87}}, "directions": "That barrier is for travel in all three dimensions.", "agreement": "r²SCAN, PBEsol, RPBE and optB86b-vdW put the migration barrier from 3.06 to 3.52 eV, a spread of 13% of r²SCAN's value."}, "rates": {"about": "Each is log₁₀ of a rate in s⁻¹, as ν exp(−E/kT) with that functional's energy. ν is 6.9 THz, the frequency in a sine-shaped well of the limiting hop's r²SCAN height, length and mass. That leaves out the entropy and the number of equivalent hops, which can add two or more decades, and an error of 0.1 eV is 0.75 decades at 400 °C.", "one pair's passages over the highest saddle": {"100 °C": {"r²SCAN": -34.7, "PBEsol": -32.7, "RPBE": -28.5, "optB86b-vdW": -29.4}, "400 °C": {"r²SCAN": -13.5, "PBEsol": -12.4, "RPBE": -10.1, "optB86b-vdW": -10.6}, "800 °C": {"r²SCAN": -3.7, "PBEsol": -3.0, "RPBE": -1.5, "optB86b-vdW": -1.9}}}, "the lowest form, in r²SCAN": {"form": "The guest is on a site of Al, 0.09 Å from its centre. Empty or shared site: Ru (2.5 Å from the guest). An atom of Ru (2.9 Å from the guest) stands on a site of Al.", "guest's nearest atoms' distances, Å": {"Ru": [2.62, 2.62, 2.63, 2.65, 2.65, 2.69, 2.71, 2.94], "Al": [2.96, 2.96, 3.0, 3.04, 3.04]}, "guest's Bader charge, e": 1.5, "guest's Bader volume, Å³": 9.4, "guest's moment, μB": -0.01, "relaxation volume, Å³": 5.0, "atoms around the guest (x y z from it, Å)": "Ru 1.48 1.57 -1.49; Ru -1.57 -1.52 -1.45; Ru 1.45 -1.52 1.58; Ru -1.58 1.53 -1.48; Ru 1.47 1.53 1.58; Ru -1.57 -1.50 1.58; Ru -1.58 1.53 1.58; Ru 0.03 -2.94 -0.03; Al 2.96 0.05 0.08; Al -0.08 0.05 -2.96; Al -0.07 3.00 0.06; Al -3.04 0.03 0.07; Al -0.07 0.04 3.04"}, "the highest saddle, in r²SCAN": {"on a hop in which": "an atom of Al moves 3.11 Å", "that atom's nearest atoms' distances, Å": {"Ru": [2.33, 2.33, 2.33, 2.33]}, "guest's nearest atoms' distances, Å": {"Ru": [2.63, 2.63, 2.68, 2.68, 2.68, 2.68, 2.68, 2.68], "Al": [2.95, 2.98, 3.02, 3.02, 3.02, 3.29]}, "guest's Bader charge, e": 1.5, "guest's Bader volume, Å³": 9.0, "guest's moment, μB": 0.0, "relaxation volume, Å³": 7.6, "atoms around the guest (x y z from it, Å)": "Ru -1.49 -1.51 1.56; Ru -1.49 1.51 1.56; Ru 1.51 -1.54 -1.58; Ru 1.51 1.55 -1.58; Ru 1.56 1.72 1.34; Ru 1.56 -1.71 1.34; Ru -1.55 -1.51 -1.57; Ru -1.56 1.52 -1.57; Al 2.95 0.00 -0.10; Al -2.98 0.00 -0.01; Al -0.02 0.00 -3.02; Al -0.08 -3.02 -0.09; Al -0.08 3.02 -0.09; Al 1.53 0.00 2.91"}, "path": {"about": "Energies here are r²SCAN's with the quicker settings, over form A, which is the lowest with the final ones. These hops can be repeated without end, and each round advances the guest by 2.11 Å along [0 1 1] on average.", "forms": {"A": {"energy, eV": 0.0, "form": "The guest is on a site of Al, 0.09 Å from its centre. Empty or shared site: Ru (2.5 Å from the guest). An atom of Ru (2.9 Å from the guest) stands on a site of Al."}, "B": {"energy, eV": -0.01, "form": "The guest is on a site of Al, 0.12 Å from its centre. Empty or shared site: Ru (2.5 Å from the guest). An atom of Ru (3.9 Å from the guest) stands on a site of Al."}, "C": {"energy, eV": 0.97, "form": "The guest is on a site of Al, 0.04 Å from its centre. Empty site: Al (4.2 Å from the guest)."}, "D": {"energy, eV": 1.17, "form": "The guest is on a site of Al, 0.07 Å from its centre. Empty site: Al (2.9 Å from the guest)."}}, "hops": [{"from": "B", "to": "C", "in which": "an atom of Ru moves 2.15 Å", "top, eV": 1.33}, {"from": "C", "to": "D", "in which": "an atom of Al moves 3.11 Å", "top, eV": 3.53}, {"from": "D", "to": "D", "in which": "the guest moves 2.85 Å", "top, eV": 3.09}, {"from": "D", "to": "C", "in which": "an atom of Al moves 3.11 Å", "top, eV": 3.53}, {"from": "C", "to": "B", "in which": "an atom of Ru moves 2.15 Å", "top, eV": 1.33}]}, "notes_on_the_results": {"doubts": ["The final run for the lowest pair fell 0.12 eV into another electronic or magnetic state, and the atoms weren't relaxed again.", "A host atom's hop limits the path, and atoms can take wrong sites well under its top. Cycles with two host atoms on wrong sites weren't tried, so the barrier is an upper bound.", "The final run for the lone vacancy fell 0.07 eV into another electronic or magnetic state, and the atoms weren't relaxed again."]}, "run_times": ["r²SCAN relaxation of the perfect supercell, in our DFT code (108 atoms): 33 s on 16 vCPUs (AMD EPYC).", "r²SCAN single points at the full cutoff, on the fine mesh with a search for lower electronic states, and on the coarse mesh, in our DFT code, 2 runs (107 to 108 atoms): 963 to 1,224 s each on 16 vCPUs (AMD EPYC).", "single points in PBEsol, RPBE, optB86b-vdW, in our DFT code, 2 runs (107 to 108 atoms): 70 to 1,050 s each on 8 vCPUs (AMD EPYC).", "relaxations of a reference crystal or molecule in each functional, in our DFT code, 8 runs (1 to 2 atoms): 5 to 20 s each on 8 vCPUs (AMD EPYC).", "a search for forms and paths with the learned potential PET-MAD-S 1.6, which only proposes structures (107 atoms): 618 s on 8 vCPUs (AMD EPYC).", "a stretch of the search for the lowest path, which is many r²SCAN relaxations and elastic bands, in our DFT code, 2 runs (107 atoms): 82 to 84 s each on one H100.", "a search for forms and paths with the learned potential PET-OMat-S 1.0, which only proposes structures (107 atoms): 982 s on 8 vCPUs (AMD EPYC).", "r²SCAN single points at the full cutoff, on the fine mesh with a search for lower electronic states, and on the coarse mesh, in our DFT code, 5 runs (107 to 108 atoms): 43 to 113 s each on one H100.", "single points in PBEsol, RPBE, optB86b-vdW, in our DFT code, 2 runs (107 to 108 atoms): 13 to 81 s each on one H100.", "a search for single sites' forms with the learned potential PET-MAD-S 1.6, which only proposes structures, 2 runs (107 to 108 atoms): 76 to 123 s each on 4 vCPUs (AMD EPYC, Intel Xeon).", "r²SCAN relaxations of one site, in our DFT code, 2 runs (107 to 108 atoms): 62 to 65 s each on 8 vCPUs (AMD EPYC)."]}